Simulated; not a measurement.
{"property": "core-level binding energies and their shifts (XPS)", "surface": "amorphous HfO₂ with 6.7 F per nm²", "species": "Cl2 (chlorine), adsorbed whole. 1 of its Cl is bonded to 1 Hf of the surface.", "structure_from": "r²SCAN+rVV10 in our DFT code relaxed it, after a search with a learned potential. It's the lowest structure found in which the adsorbate stays whole, and its reactions, which may lead lower, weren't searched for. In that functional it lies at -0.67 eV from the clean slab and the free adsorbate.", "series": ["Core levels after adsorption of chlorinating gases on amorphous HfO₂ with 6.7 F per nm², changing the gas"], "slab": "The slab was cut from a glass that the learned potential PET-MAD-S 1.6 quenched from the melt, and that r²SCAN+rVV10 relaxed to zero stress. Its lower part is held, and carries three split water molecules. That potential placed the water, and annealed the slab, and r²SCAN+rVV10 then chose among several forms. The top's F atoms took the places of the hydroxyls from four split water molecules. Here its cell has 55 O, 28 Hf, 8 F, 6 H and 2 Cl in all, on 1.19 nm², which makes 0.84 of the added species per nm². This is one patch of 1.2 nm² of one glass, whose sites differ from each other and from other patches'. The clean face is metastable, as a rearranged form of a slab of 97 atoms lies about 0.3 eV lower in r²SCAN+rVV10.", "definition": "A binding energy is the energy that takes one electron out of that atom's core shell, with the other electrons relaxed and the nuclei held, as in the main line of an X-ray photoelectron spectrum (XPS). It counts from the clean face's vacuum level, with the substrate's own lines held where they are on the clean face, as spectra are aligned in practice. A measured spectrum counts from the sample's Fermi level, and so lies several eV lower, so it's the distances between the lines here, the substrate's included, that compare with one. A shift is this line less the other, so that a positive one is a higher binding energy. Its initial-state part is the change in the depth of the shell's Kohn–Sham level without a hole, and its final-state part is the rest, which is negative where the hole is better screened. Satellites, multiplets and vibrations are left out.", "method": "Plane-wave PAW DFT in VASP 6.6.1, in r²SCAN, HSE06 and PBEsol, all on that one structure, with a cutoff of 450 eV, real-space projectors, Gaussian smearing of 0.05 eV, the Γ point, and the Coulomb kernel cut off across the vacuum. The PAW files are O, Hf_sv_GW, F, H and Cl_GW. Each energy is the difference of two self-consistent total energies, with and without the hole (ΔSCF). The hole is spherical and has no spin, and the rest of the core is frozen. The runs have no spin. The electron leaves the slab. Our own classical correction turns the thin slab, with a hole in every cell, into a thick solid with one hole. It treats the hole as a charge in a layered dielectric (after Komsa and Pasquarello, Phys. Rev. Lett. 110, 095505, 2013), whose permittivity is the slab's own answer to a field in r²SCAN. With a hole the bands' fillings are held, with few or no empty bands, so VASP's warnings of too few bands and of their order are expected. The energy is minimised until a step gains under 3 meV, or for at most 16 steps (twice, if those still gain over 30), in PBEsol from the ground state's orbitals, and then in each other functional from the last one's. That aims at the state which grows out of the ground state, though where the hole pulls an empty level down, electrons can drift into it. Charges are Bader's, from critic2, and count the hole's own. They're only a rough guide to a shift, since a hole makes its atom's basin swell, and the border between two atoms of one element moves easily. So a species' gain of Bader electrons overstates what the hole draws from the slab, most of all where its atom is bonded to the surface. A bond here is a distance within about 0.4 Å of the sum of two covalent radii.", "scale": "The calculation gives only differences, so each functional is made to match one measured line of each element, which no shift depends on: Cl 2p3/2 at 207.39 eV in HCl gas (as given by Beach, 1985); Hf 4f7/2 at 14.2 eV from the Fermi level in hafnium (as given by the X-Ray Data Booklet), with HSE06 made to match r²SCAN on HfCl4 gas instead; O 1s at 539.9 eV in H2O gas (as given by Ozaki et al., 2016). ", "known_errors": "Our lab check was on OH, water and small molecules on oxides, half of them on TiO₂. r²SCAN missed 14 measured shifts between two lines of one element in one sample by 0.30 eV on average, or 11% of their mean size (HSE06 by 0.31 eV and PBEsol by 0.29 eV), and by 1.1 at most, and had the right sign in 14 of the 14 of 0.2 eV or more. It missed 4 distances between lines of unlike elements by 0.34 eV on average, or 0.16% (HSE06 by 0.26 eV and PBEsol by 0.53 eV), and by 0.5 at most. That met our own marks. It had no case like this one, with such a species on this sort of substrate, so these values' errors may be larger. A transition metal's own line in a compound is less sure: r²SCAN missed 6 measured shifts of Ti, Cr, Fe and Co between gases by 0.45 eV on average, or 18% (HSE06 by 0.30 eV). The scale of Hf is set in a metallic crystal, and carries over to other materials less well. On such scales r²SCAN's binding energies of gases were off from measurements by -0.1 to +0.1 eV for Sn, -1.2 to -0.3 eV for Ti, -1.1 to -0.3 eV for Cr, +0.3 to +0.4 eV for Fe and +0.2 to +0.9 eV for Co (at most 0.3%), and no other element was tested. A distance between such a line and another element's has that error too, and shifts between like compounds should be surer. On the molecules by which we chose the PAW files, r²SCAN's shifts differed on average from those of all-electron PySCF, whose whole core relaxes, by 0.09 eV for Cl (3%; 7 molecules; 0.03 eV in the final-state part alone), 0.04 eV for Hf (2%; 3 molecules; 0.25 eV in the final-state part alone) and 0.03 eV for O (2%; 8 molecules; 0.05 eV in the final-state part alone). In tests on a few insulators and semiconductors, a line moved by 0.03 eV on average and 0.16 at most with the holes twice as far apart, at the same coverage (21 holes, in PBEsol); by 0.03 eV on average and 0.10 at most with a thicker slab (9 holes, in PBEsol); by 0.01 eV on average and 0.08 at most with a finer k-mesh (15 holes, in PBEsol); by 0.03 eV on average and 0.13 at most with a cutoff of 600 eV and exact projectors (9 holes, in r²SCAN). Between our thin slabs of one compound, the distance of the substrate's own lines from each other varies by up to about 0.4 eV (0.7 in SrTiO₃). No shift of a surface species from a free molecule was checked against measurements, and such a one also has the error of the face's vacuum level. The lines are for this coverage, and include the field of the species in the other cells. In three PBEsol tests outside metals, a quarter of the coverage moved a line by 0.14 to 0.37 eV, or 14 to 27% of the species' change to the vacuum level. A line also depends on its structure: bonds 0.02 Å shorter moved one molecule's Hf 4f by 0.22 eV.", "substrate": {"about": "Its own lines are of a hole on one atom near the clean slab's middle, which is only 7 Å under its outermost atoms, moved by their initial-state shifts to the mean of that element's atoms there.", "binding_energy_eV": {"Hf 4f7/2": {"r²SCAN": 21.88, "HSE06": 21.89, "PBEsol": 21.55}, "O 1s": {"r²SCAN": 535.63, "HSE06": 535.63, "PBEsol": 535.78}}, "standard_deviation_of_those_atoms'_levels_in_r²SCAN_eV": {"Hf": 0.26, "O": 0.31}, "electronic_permittivity_in_the_slab's_middle_in_r²SCAN": 4.3, "change_of_the_vacuum_level_from_the_clean_face's_in_r²SCAN_eV": -0.11}, "lines": [{"line": "Cl 2p3/2", "atom": "Cl1", "which_is": "Cl in Cl2, bonded to Cl, and to Hf of the surface", "atoms_like_it_with_itself": 1, "bond_lengths_ang": {"Cl": [2.02], "surface Hf": [3.07]}, "height_over_the_clean_face's_outermost_heavy_atom_ang": -1.4, "binding_energy_eV": {"r²SCAN": null, "HSE06": null, "PBEsol": null}}, {"line": "Cl 2p3/2", "atom": "Cl2", "which_is": "Cl in Cl2, bonded to Cl", "atoms_like_it_with_itself": 1, "bond_lengths_ang": {"Cl": [2.02]}, "height_over_the_clean_face's_outermost_heavy_atom_ang": -1.0, "rerun": "So r²SCAN and HSE06 were run again from r²SCAN's own ground state, which stops sooner, with less of that transfer, and those are the values here. Where a transfer is real, the first value may be the better one. PBEsol's correction for the images takes the new dipole too. At first r²SCAN gave 206.05 eV.", "doubt": "Its energy was slow to settle, probably as electrons drifted into a level that the hole pulls down. So every functional's value may include some or all of that transfer, and a measured line may be split, or lie higher. ", "binding_energy_eV": {"r²SCAN": 206.48, "HSE06": 206.74, "PBEsol": 206.28}, "shifts": [{"from": "free Cl2's Cl bonded to Cl", "eV": {"r²SCAN": -1.44, "HSE06": -1.16, "PBEsol": -1.63}, "initial-state_part_in_r²SCAN_eV": 1.07, "final-state_part_in_r²SCAN_eV": -2.51}], "in_r²SCAN": {"bader_charge_without_and_with_the_hole_e": [-0.04, 0.34], "species'_gain_of_bader_electrons_with_the_hole": 0.54, "correction_for_the_hole's_images_already_included_eV": 2.52}}, {"line": "Hf 4f7/2", "atom": "Hf3", "which_is": "surface Hf bonded to 6 O, and to Cl of the species", "atoms_like_it_with_itself": 1, "bond_lengths_ang": {"O": [1.99, 2.03, 2.05, 2.14, 2.14, 2.18], "species Cl": [3.07]}, "height_over_the_clean_face's_outermost_heavy_atom_ang": -4.0, "binding_energy_eV": {"r²SCAN": 21.89, "HSE06": 21.88, "PBEsol": 21.55}, "shifts": [{"from": "the substrate's own line", "eV": {"r²SCAN": 0.01, "HSE06": -0.01, "PBEsol": -0.01}, "initial-state_part_in_r²SCAN_eV": -0.03, "final-state_part_in_r²SCAN_eV": 0.04}], "in_r²SCAN": {"bader_charge_without_and_with_the_hole_e": [2.58, 2.73], "correction_for_the_hole's_images_already_included_eV": 2.29}}], "agreement_of_the_functionals": {"shifts_whose_sign_they_agree_on": 1, "shifts_whose_sign_they_disagree_on": 0, "other_shifts_within_0.1_eV_of_zero_in_one_or_more": 1, "their_mean_span": "0.24 eV, or 34% of the shifts' mean size"}, "clean_face's_top_atoms'_binding_energies_in_r²SCAN_eV": ["Hf bonded to 5 O and F, 3.2 Å deep: 22.53", "Hf bonded to 6 O and F, 3.5 Å deep: 22.35", "Hf bonded to 5 F and O, 1.8 Å deep: 23.44", "Hf bonded to 3 O and 4 F, 2.7 Å deep: 22.87", "Hf bonded to 4 O and 2 F, 3.4 Å deep: 22.77"], "structure": {"about": "In Å, with z along the outward normal. The atoms with lines are numbered, and the rest of the species and the slab's nearest atoms follow.", "cell_ang": [[11.045, 0.0, 0.0], [-0.301, 10.819, 0.0], [0.0, 0.0, 23.0]], "atoms": ["Cl1 0.00 0.00 0.00", "Cl2 -1.55 -1.22 0.44", "Hf3 0.18 1.63 -2.59", "O 0.19 1.57 -4.58", "O -1.81 1.27 -2.47", "O 1.78 1.52 -1.32", "O 0.92 -0.33 -3.00", "O -0.62 3.33 -1.57", "O 1.35 3.36 -3.25", "F -3.71 -3.26 -0.45", "Hf -2.31 -3.19 -1.98", "Hf -2.62 3.13 -1.95", "Hf 2.86 -0.19 -2.08", "Hf 2.85 3.38 -1.79", "O 3.00 0.63 -4.01", "Hf 0.79 3.38 -5.36", "O -1.30 -1.68 -2.88", "Hf 1.46 -0.04 -5.27", "O -3.71 -1.56 -2.23", "Hf 0.01 5.14 -2.41"]}, "run_times": ["the ground state of a slab in VASP, in PBEsol and then r²SCAN and then HSE06, with its answer to a field (99 atoms): 1,996 s on 16 vCPUs (Intel Xeon).", "a core hole of a slab in VASP, in PBEsol and then r²SCAN and then HSE06, 3 runs (99 atoms): 1,445 to 1,578 s each on 16 vCPUs (AMD EPYC, Intel Xeon).", "a core hole of a slab in VASP, in r²SCAN and then HSE06 (99 atoms): 1,925 s on 16 vCPUs (AMD EPYC)."]}